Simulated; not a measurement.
{"formula": "SbAsSe3", "space_group": "Pnma", "property": "pair of antisites", "of": {"defect": "As and Sb on each other's sites", "charge": 0}, "method": {"name": "r²SCAN+rVV10 supercell, relaxed in a fixed cell", "program": "dft", "known_error": "It wasn't checked against measurement; in our tests larger cells changed it by up to 0.52 eV, and may change it by more where the two atoms aren't neighbours or leave their sites."}, "notes": ["Two nearby atoms of unlike elements, from among As and Sb, were exchanged in a supercell of 60 atoms that repeats every 10.4 Å, and all atoms were relaxed in the fixed cell.", "Only the neutral defect was calculated, though in a crystal with a gap a charged one may cost less.", "The values leave out spin–orbit coupling.", "The remaining notes are on the crystal's structure and ground state.", "Without spin–orbit coupling, a narrow gap in r²SCAN+rVV10 of a compound of Sb, Te, Hg or Tl can be too wide as well as too narrow."], "structure": {"cell": {"a": 9.62, "b": 3.872, "c": 13.866}, "sites": [["Sb", "4c", 0.0293, 0.25, 0.1361], ["As", "4c", 0.1468, 0.25, 0.555], ["Se", "4c", 0.1656, 0.25, 0.9725], ["Se", "4c", 0.2991, 0.25, 0.7099], ["Se", "4c", 0.5023, 0.25, 0.1199]], "relaxed_in": "r²SCAN+rVV10", "starting_structure": "a calculated one from the Alexandria database"}, "values": {"energy_to_exchange_two_nearby_atoms_eV": 0.17}, "ground_state": {"method": "r²SCAN+rVV10", "program": "dft", "energy_above_hull_meV_per_atom": 14, "magnetic_order": "none"}, "notes_on_the_results": {"notes": ["The pair is As–Sb (3.84 Å), whose exchange takes 0.17 eV.", "The mean distance to the atoms that were nearest to each site goes from 2.64 to 2.80 Å with Sb on As's site (4 Se) and from 2.70 to 2.48 Å with As on Sb's site (3 Se).", "The crystal's gap in r²SCAN+rVV10 is 0.66 eV, and the swap leaves no level deep in it, and no free electrons or holes.", "A learned potential (PET-OMat) gave DFT its first guess, and found no other low minimum by pushing the atoms around this pair, leaving aside any in which it goes back."]}, "run_times": {"this_property": ["The learned potential PET-OMat, relaxations of a supercell with an antisite pair (60 atoms, 1 defect position): 37 s on 16 vCPUs (AMD EPYC).", "r²SCAN+rVV10 relaxation in a fixed cell, 2 runs (60 atoms, 8 k-points): 68 s (7 steps) and 81 s (6 steps) on 16 vCPUs (AMD EPYC).", "r²SCAN+rVV10 single point, 4 runs (60 atoms): from 59 s (8 k-points, spin-polarised) to 2.5 min (36 k-points) on 16 vCPUs (AMD EPYC), summing to 6.2 min.", "r²SCAN+rVV10 single point, 2 runs (20 atoms): 19 s (24 k-points) and 79 s (108 k-points) on 4 vCPUs (Intel Xeon).", "Together these used 2.6 vCPU-hours.", "Its runs, timed or not, include those on the perfect crystal."]}}